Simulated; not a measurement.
{"formula": "Ca3MgSn", "space_group": "Cmcm", "property": "optical response and colour of a metal", "method": {"name": "r²SCAN", "program": "dft", "known_error": "In our tests on 21 metals, its reflectance near 633 nm missed the measured one by 4 percentage points in the median, but by 19 to 28 in copper, TiN and AuAl₂, and in an earlier test by 38 in VN."}, "notes": ["The spectrum is that of independent particles, without local fields or spin–orbit coupling. The free electrons' damping isn't calculated, but taken as 0.1 eV. The transitions between bands are smeared by 0.1 eV, and their lifetimes, which would smooth peaks and dips, are left out.", "A reflectance is a flat surface's at normal incidence, and the colour is that of its mirror reflection in daylight. They and ε are means over polarisations. The film is free-standing and has that mean ε, and the sunlight is AM1.5G. The sphere is far smaller than the wavelength, and a value for a range is a mean over photon energy.", "The lowest plasmon is taken as the first energy at which ε₁ rises through zero with an ε₂ under 2, or under 5 if that zero is sharp. The strongest peak of energy loss can lie far higher. Over 8 eV ε₁ often grazes zero, so the plasmon can be many eV wide, and another zero could have counted. Its energy hasn't been tested against measurement."], "values": {"unscreened_plasma_energy_of_free_electrons_eV": 2.87, "least_unscreened_plasma_energy_over_polarisations_eV": 1.93, "polarisation_of_plasmon_and_onset": "along a", "lowest_plasmon_eV": 10.99, "interband_onset_eV": null, "reflectance_percent": {"450 nm": 54, "550 nm": 57, "633 nm": 55, "650 nm": 55}, "permittivity_at_633_nm": {"ε1": -3.2, "ε2": 17}, "interband_ε2": {"0.5 eV": 19, "0.75 eV": 11, "1 eV": 18, "1.25 eV": 30, "1.5 eV": 23, "2 eV": 16, "3 eV": 7.4, "5 eV": 4.6}, "plasmonic_quality_−ε1/ε2_at_633_nm": 0.19, "colour_CIELAB": {"L*": 80, "a*": -1, "b*": 2, "C*": 2}, "sunlight_absorbed_by_an_opaque_piece_percent": 46, "daylight_through_a_10_nm_film_percent": 29, "width_of_hyperbolic_range_eV": 0.19, "absorption_of_a_small_sphere_in_water_um2_per_um3": {"400 to 700 nm": 23, "700 to 1350 nm": 5.9}, "mean_interband_ε2_from_800_to_2500_nm": 20}, "structure": {"cell": {"a": 5.278, "b": 16.058, "c": 7.194}, "sites": [["Ca", "4c", 0, 0.1973, 0.25], ["Ca", "8f", 0, 0.3894, 0.0092], ["Mg", "4c", 0, 0.9898, 0.25], ["Sn", "4c", 0, 0.8032, 0.25]], "relaxed_in": "r²SCAN", "starting_structure": "a calculated one from the Alexandria database"}, "ground_state": {"method": "r²SCAN", "program": "dft", "energy_above_hull_meV_per_atom": 102, "magnetic_order": "none"}, "notes_on_the_results": {"notes": ["The free electrons' plasma energy is 2.87 eV (3.3 along a, 1.9 along b and 3.2 along c). The plasmon is given for light polarised along a, where the crystal conducts best. That polarisation's ε₁ first rises through zero at 0.97 eV, but with an ε₂ of 12 that is too damped to count as a plasmon. The lowest zero that is sharp, or has little loss, is the plasmon at 10.99 eV.", "Up to 8 eV, the mean ε₂ of the transitions between bands has a local peak of 30 at 1.3 eV. For light polarised along a, the ε₂ of the transitions between bands is already over 1 at 0.3 eV, the lowest energy that is looked at, so no onset is given. A clear window, in which it stays under 1 just above the plasmon, is looked for only where the plasmon lies under 5 eV.", "At 633 nm, by axis, ε is 5.6 + 13i along a, −12 + 19i along b and −2.7 + 18i along c. Depending on the polarisation, it reflects 42% along a, 68% along b and 55% along c, a contrast of 26 points.", "The absorption of a small sphere of it in water has no strong, clear peak between 0.5 and 5 eV, but rises to 104 μm² per μm³ by 5 eV. The sphere's plasmon needs ε₁ near −3.5 and a small ε₂.", "From 0.57 eV to 0.76 eV the crystal is hyperbolic: ε₁ is negative for one polarisation and positive for another, and in both larger in size than ε₂. The loss matters least at 0.68 eV, where ε is −21 + 15i along a, 23 + 17i along b and −3.8 + 9.9i along c. Its lower end is set by the positive ε₁, and just beyond it ε is 17 + 17i along b. Its upper end is set by the negative ε₁, and just beyond it ε is −12 + 12i along a."]}, "run_times": {"this_property": ["r²SCAN single point with independent-particle optics (10 atoms, 192 k-points, 96-point k-mesh for the optics, 169 bands, k·p interpolation between the k-points): 1.7 min on 4 vCPUs (AMD EPYC)."]}}